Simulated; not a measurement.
{"formula": "Cs6HgBr5", "space_group": "C2/m", "property": "refractive index and optical absorption", "method": {"name": "r²SCAN+rVV10 by independent particles, moved to HSE06's gap, without excitons, local fields, phonons or spin–orbit coupling", "program": "dft", "known_error": "We have no test on magnets, and in our tests on 54 other crystals with direct gaps over 1.2 eV, it missed the refractive index measured below the gap by 3% on average."}, "notes": ["In a magnet one shift for all transitions is crude, and those within an ion's own shell, which colour many such crystals, are missing. If p, d or f levels of Hg form a band edge, spin–orbit coupling mixes them, which can brighten a weak or forbidden transition, though not one that parity forbids, and can shrink the spread between polarisations.", "Spin–orbit coupling, which is left out, widens the band gap by an estimated 0.06 eV, and may move the onsets by as much.", "The onsets share the error of HSE06's gap. We have no test on such magnets, and in our tests on 44 magnetic insulators of 3d metals HSE06 missed the measured gap by 0.7 eV on average.", "The remaining notes are on the crystal's structure and ground state.", "r²SCAN+rVV10 can choose the wrong magnetic order, or give one to a crystal that really has none."], "caution": "Some of these results are doubtful; see the notes after them.", "structure": {"cell": {"a": 9.281, "b": 15.047, "c": 8.763, "beta": 108}, "sites": [["Cs", "4i", 0.2708, 0, 0.7558], ["Cs", "8j", 0.2358, 0.3277, 0.7377], ["Hg", "2a", 0, 0, 0], ["Br", "2d", 0, 0.5, 0.5], ["Br", "4g", 0, 0.3219, 0], ["Br", "4h", 0, 0.1558, 0.5]], "relaxed_in": "r²SCAN+rVV10", "starting_structure": "a calculated one from the Alexandria database"}, "values": {"refractive_index_at_long_wavelengths": 1.88, "electronic_permittivity": 3.53, "refractive_index_at_589_nm": 1.72, "refractive_index_at_589_nm_by_polarisation": {"at 35° from a": 1.62, "along b": 1.76, "at 17° from c": 1.78}, "birefringence_at_long_wavelengths": 0.243, "birefringence_at_589_nm": 0.159, "abbe_number": null, "onset_of_direct_absorption_at_1_per_μm_eV": 0.67, "onset_above_band_gap_eV": 0.03, "onset_of_direct_absorption_at_10_per_μm_eV": 5.02, "direct_absorption_at_589_nm_per_μm": 4.0, "efficiency_of_an_ideal_solar_cell_0.5_μm_thick_by_direct_absorption_percent": 16.9}, "ground_state": {"method": "r²SCAN+rVV10", "program": "dft", "energy_above_hull_meV_per_atom": 111, "magnetic_order": "antiferromagnetic"}, "notes_on_the_results": {"notes": ["Every transition is moved up by 0.31 eV, which makes the least direct gap 0.66 eV, as in HSE06. That is also its band gap, to within 0.02 eV.", "The transition across r²SCAN+rVV10's least direct gap is forbidden or nearly so: its Kane energy 2|p|²/m is under 0.01 eV. No transition at that point up to 3.0 eV higher has a mean Kane energy of 1 eV.", "Some polarisation reaches 1 per μm at 0.66 eV, and at 1.00 eV all of them do, a spread of 0.34 eV. The first polarisation lies nearly perpendicular to the bc plane and the last along b, 90° apart. In between, the strongest absorption falls back to 1.8 per μm, at 0.96 eV.", "Up to 8 eV, the mean ε₂, smoothed by 0.1 eV, has peaks of 1.2 at 0.8 eV, 0.92 at 2.7 eV, 2.7 at 5.3 eV and 2.2 at 6.0 eV.", "Light of 589 nm lies above the direct gap, so the index there is the real part of a complex one, which we haven't tested and which can change fast with the wavelength. The mean index rises by 0.0258 from 656 to 486 nm, for an Abbe number of 27.8, which doesn't count, since the crystal absorbs at or near those wavelengths.", "Sunlight (AM1.5G) offers 61.1 mA/cm² above the band gap of 0.65 eV, of which a film 500 nm thick on a mirror, with no reflection at its front, absorbs 49.6. With only the radiative loss of a perfect absorber with that gap, a film's efficiency would be 16.9%.", "Where absorption is strong near so narrow a direct gap, a small error in that gap changes the index greatly, even at long wavelengths. So the index, the permittivity and any birefringence may be far off.", "The remaining notes are on the crystal's structure and ground state.", "In r²SCAN+rVV10, a gap as narrow as this crystal's is often half the real one, or less."]}, "run_times": {"this_property": ["HSE06 single point with band energies (24 atoms, 4 k-points, bands at 4 k-points, spin-polarised): 43 s on 32 vCPUs (Intel Xeon).", "r²SCAN+rVV10 single point with independent-particle optics (24 atoms, 50 k-points, 297 bands, k·p interpolation between the k-points, spin-polarised): 5.3 min on 16 vCPUs (Intel Xeon).", "r²SCAN+rVV10 single point with independent-particle optics (24 atoms, 50 k-points, 1 k-point for the optics, 35 empty bands, spin-polarised): 2.0 min on 16 vCPUs (Intel Xeon).", "Together these used 2.3 vCPU-hours."]}}